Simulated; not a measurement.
{"formula": "CrPd9Al2", "space_group": "P4/mmm", "property": "magnetic ground state among collinear orders", "method": {"name": "r²SCAN", "program": "dft", "known_error": "On metals of V to Ni other than oxides and halides in our tests, it told rightly whether a magnet has a net moment or is an antiferromagnet in 82 of 96, made strong magnets' net moments 14% too large on average, and gave moments to 13 of 22 that have no magnetic order. Its competing phases and elements may have used any of our builds. Put on one zero, their energies agreed within 0.13 meV per atom in nine of ten, but about one magnetic run in fifty ended in another state."}, "notes": ["The moments are spins alone, and a site's is that within a sphere whose radius is about 0.4 of its atom's shortest bond.", "r²SCAN puts the magnetic metals Cr, Fe and Co too low in energy beside many of their compounds, so one that has been made can seem unstable, most of all where that element is among its competing phases.", "Plain r²SCAN's moments in the antiferromagnetic metals that we tested were about right where the measured ones are large, but 1 to 2 μB too high where those are about 2 μB or less. Plain r²SCAN also gives moments, small or large, to many metals that have no magnetic order."], "caution": "Some of these results are doubtful; see the notes after them.", "values": {"magnetic_order": "antiferromagnetic", "kind_of_order_is_decided_in_this_method": true, "net_moment_μB_per_formula_unit": 0.0, "site_moments_μB": {"Cr": [3.36, -3.36]}, "list_of_orders": [{"order": "the ground state's order (spins opposed in all of the Cr–Cr pairs at 3.89 Å and none at 11.57 Å)", "energy_meV_per_magnetic_atom": -81}, {"order": "spins opposed in all of the Cr–Cr pairs at 3.89 Å and all at 11.57 Å", "energy_meV_per_magnetic_atom": -78}, {"order": "spins opposed in half of the Cr–Cr pairs at 3.89 Å and all at 11.57 Å", "energy_meV_per_magnetic_atom": -35}, {"order": "spins opposed in half of the Cr–Cr pairs at 3.89 Å and none at 11.57 Å", "energy_meV_per_magnetic_atom": -33}, {"order": "parallel spins", "energy_meV_per_magnetic_atom": 0}]}, "structure": {"cell": {"a": 3.889, "c": 11.573}, "sites": [["Cr", "1a", 0, 0, 0], ["Pd", "1c", 0.5, 0.5, 0], ["Pd", "2e", 0, 0.5, 0.5], ["Pd", "2h", 0.5, 0.5, 0.3337], ["Pd", "4i", 0, 0.5, 0.1688], ["Al", "2g", 0, 0, 0.3363]], "relaxed_in": "r²SCAN", "starting_structure": "a calculated one from the Alexandria database"}, "ground_state": {"method": "r²SCAN", "program": "dft", "energy_above_hull_meV_per_atom": 31}, "notes_on_the_results": {"notes": ["By their coarse meshes of k-points, the list's energies can be several meV off.", "Spins are opposed in all of the Cr–Cr pairs at 3.89 Å and in none at 5.50 Å. The spins form alternating (110) layers, 2.7 Å apart.", "This is the lowest state found from six collinear starts. The list's distances and energies, per Cr, are from rougher runs with fewer k-points, on the structure relaxed from parallel spins. With the two compared states relaxed and with the full k-points, this state lies 86 meV per Cr below parallel spins. The list leaves out further states, from +9.5 up."]}}